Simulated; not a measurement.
{"property": "how strain changes a hop's barrier", "host": "orthorhombic NiSi", "formula": "NiSi", "defect": "Ag on a site of Ni paired with a vacancy of Ni", "symbol": "Ag_Ni–v_Ni", "method": "Plane-wave PAW DFT, in a supercell of 96 sites with 4×4×4 k-points, Methfessel–Paxton smearing of 0.2 eV and the defect's own symmetry, at 0 K and without vibrations, dispersion or spin–orbit coupling. The starts are the lowest form and the highest saddle of the lowest path for long-range travel that a search with elastic bands had found in r²SCAN, without strain and with an older build. That path keeps the vacancy within 4.3 Å of the guest. PBEsol relaxed the atoms to 0.005 eV/Å without strain, and to 0.01 at each strain of the series. The saddle, to twice those forces, came from a minimum-mode search on 2×2×2 k-points that tested its curvature and order once but not its ends, and was mostly followed by relaxations across that mode and our own Newton steps along it. r²SCAN and RPBE each moved the atoms again, without strain. Each method has its own lattice and elastic constants, and its cutoff's middle is 390 eV in PBEsol, 570 eV in r²SCAN and 390 eV in RPBE. Each relaxed cell was searched for lower electronic states of that symmetry. A strained one starts from the unstrained structure and magnetic order, so another form may come lower under strain. Dipoles come from the stress less the perfect supercell's, averaged over the defect's own symmetry.", "known_error": "This kind missed its check against measurements. The main methods missed five measured migration volumes, all small and four of them in metals, by 93% of their mean size on average, and one in its sign. PBEsol came within 15% on average of ten activation volumes of diffusion in Cu, Ag, Au and Al, but those are mostly the vacancy's formation. Five interstitials' anisotropies at rest in bcc metals came within 4% on average, though four were measured only as one range. No compound or saddle's anisotropy was checked. The k-mesh suits the barrier and the migration volume, in which its error mostly cancels, but is coarse for each state's own relaxation volume and dipole. ", "definitions": "Strain and stress are positive in tension. The conventional cell's a lies along x and its b in the plane of x and y, and tensors are listed as xx, yy, zz, yz, xz and xy. The elastic dipole is minus the formation energy's slope in the strain, with the atoms' chemical potentials fixed. The relaxation volume is that energy's slope in the pressure, where 1 Å³ is 6.24 meV/GPa. It's the crystal's change of volume at a fixed number of sites. An atom's listed neighbours are only its nearest, and may leave out bonds that are over about a tenth longer. So these volumes and the series leave out the new site that a vacancy's atom may take elsewhere, which its formation volume and enthalpy would include. The barrier is the saddle's energy over the lowest form's, which needn't lie beside it, and leaves out the defect's formation. The migration dipole is the saddle's less the mean over the lowest form's orientations, and a positive migration volume means that pressure raises the barrier. Under biaxial strain the crystal is a film on the named plane with a free face, and under uniaxial stress a bar along the named direction with free sides, both by linear elasticity.", "notes": ["In this host the slopes under biaxial strain or uniaxial stress depend on the k-mesh, and are rough. In four repeats on a finer k-mesh in this host, a slope under biaxial strain or uniaxial stress moved by 12 to 43% of its record's largest.", "Another form lay within 0.15 eV of the lowest, and could fall below it under strain.", "Another path's top lay within 0.15 eV of this saddle, and could come lower under strain.", "The series has no value for the saddle at a biaxial strain of -2%, since the search left this saddle."], "host_crystal": {"space_group": "Pnma", "a_b_c_Å": {"PBEsol": [5.099, 3.359, 5.511], "r²SCAN": [5.111, 3.345, 5.568], "RPBE": [5.213, 3.378, 5.667]}, "volume_per_atom_Å3": {"PBEsol": 11.8, "r²SCAN": 11.9, "RPBE": 12.48}, "bulk_modulus_GPa": {"PBEsol": 182, "r²SCAN": 179, "RPBE": 156}, "elastic_constants_in_PBEsol_GPa": {"C11": 294, "C12": 178, "C13": 100, "C22": 244, "C23": 165, "C33": 246, "C44": 119, "C55": 142, "C66": 141}}, "lowest_form": {"structure_in_PBEsol": {"point_group_within_0.04_Å": "1", "in_words": "One Ag has 6 Si at 2.42 to 2.57 Å and 3 Ni at 2.63 to 2.67 Å, and lies on a site of Ni, which in the perfect crystal has 6 neighbours at a mean 2.33 Å. A site of Ni, which in the perfect crystal has 6 neighbours at a mean 2.33 Å, is empty, with 1 Si at 1.81 Å and 5 Si at 2.20 to 2.31 Å from its middle. The host's other largest moves are Si by 0.46 Å.", "nearest_atoms_Å": ["Ag 1.29 -0.79 -1.37", "Si 0.03 0.87 0.15", "Si -0.37 -0.80 2.57", "Si -0.36 2.39 2.58", "Si -2.15 0.79 3.46", "Si -2.86 2.43 0.86", "Si -2.87 -0.85 0.86", "Si -0.46 -0.90 -3.02", "Si 3.01 0.88 -1.99", "Si 0.34 -2.64 -0.05", "Si 2.28 -0.90 0.98", "Si 2.97 -2.63 -1.98", "Ni -1.24 -0.94 -0.70", "Ni 3.88 -0.89 -0.69", "Ni 1.24 0.81 -3.48"]}, "Bader_charges_and_volumes_in_PBEsol": "Ag -0.48 e and 15.9 Å³; the perfect host's Ni -0.57 e and 12.2 Å³; the perfect host's Si +0.57 e and 11.4 Å³", "elastic_dipole_eV": {"PBEsol": [4.6, 3.7, 3.7, -0.8, 0.1, 0.0], "r²SCAN": [5.2, 4.7, 4.5, -0.8, -0.1, -0.1], "RPBE": [4.1, 3.6, 3.8, -0.7, 0.0, 0.0]}, "relaxation_volume_Å3": {"PBEsol": 3.6, "r²SCAN": 4.3, "RPBE": 4.0}}, "saddle": {"structure_in_PBEsol": {"point_group_within_0.04_Å": "1", "in_words": "One Ag has 6 Si at 2.42 to 2.59 Å and 3 Ni at 2.63 to 2.67 Å, and lies 0.16 Å from a site of Ni, which in the perfect crystal has 6 neighbours at a mean 2.33 Å. One Si has 5 Ni at 2.15 to 2.30 Å, and lies 0.89 Å from a site of Si, which in the perfect crystal has 6 neighbours at a mean 2.33 Å. One Ni lies between the sites, with 4 Si at 2.15 to 2.28 Å. A site of Ni, which in the perfect crystal has 6 neighbours at a mean 2.33 Å, is empty, with 5 Si at 2.15 to 2.42 Å and 1 Si at 2.82 Å from its middle. A site of Ni, which in the perfect crystal has 6 neighbours at a mean 2.33 Å, is empty, with 1 Si at 1.87 Å, 3 Si at 2.02 to 2.24 Å, 1 Si at 2.48 Å and 1 Si at 3.24 Å from its middle. The host's other largest moves are Si by 0.52 Å and Si by 0.37 Å.", "nearest_atoms_Å": ["Ag 1.11 2.65 0.43", "Si -0.38 -0.52 -1.99", "Ni -0.48 -1.01 0.11", "Si -0.13 0.71 1.57", "Si -2.15 0.82 -0.20", "Si -2.96 -0.56 2.50", "Ni -1.55 1.25 -2.50", "Ni -1.54 -2.37 -2.39", "Si 0.20 -2.31 1.77", "Si -2.41 -2.15 -0.13", "Ni 1.07 1.20 -1.77", "Si 1.98 -0.57 2.52", "Ni 1.03 -2.31 -1.69", "Si 2.69 -2.21 -0.14", "Si 2.80 1.01 -0.20", "Si -0.67 2.83 -1.20", "Si 0.12 4.49 1.71", "Si 2.08 2.81 2.76", "Si 2.81 4.51 -0.20", "Ni -1.44 2.67 1.07"]}, "Bader_charges_and_volumes_in_PBEsol": "Ag -0.54 e and 16.2 Å³; Si +0.74 e and 10.1 Å³; Ni -0.68 e and 14.1 Å³", "elastic_dipole_eV": {"PBEsol": [8.3, 10.2, 10.5, -1.3, -0.9, -0.5], "r²SCAN": [8.0, 10.7, 11.4, -1.2, -2.2, -0.3], "RPBE": [6.8, 9.5, 10.8, -0.9, -1.6, -0.4]}, "relaxation_volume_Å3": {"PBEsol": 8.5, "r²SCAN": 9.1, "RPBE": 9.4}}, "hop": {"largest_moves_between_its_ends": "Ni by (2.6, 0.0, -0.7) Å", "barrier_eV": {"PBEsol": 2.62, "r²SCAN": 2.63, "RPBE": 2.38}, "migration_dipole_eV": {"PBEsol": [3.8, 6.5, 6.8, -1.3, -0.9, -0.5], "r²SCAN": [2.8, 6.1, 6.9, -1.2, -2.2, -0.3], "RPBE": [2.7, 5.9, 6.9, -0.9, -1.6, -0.4]}, "migration_volume_Å3": {"PBEsol": 5.0, "r²SCAN": 4.8, "RPBE": 5.4}, "slopes_of_the_barrier": {"meV_per_%_of_biaxial_strain": {"(0 0 1)": {"PBEsol": -30, "r²SCAN": -20, "RPBE": -17}}, "meV_per_%_of_strain_under_uniaxial_stress": {"[1 0 0]": {"PBEsol": 7, "r²SCAN": 13, "RPBE": 14}}}, "classical_rates_with_an_assumed_prefactor_of_1e13_per_s": {"at_400_°C": {"log10_of_hops_per_s": {"PBEsol": -6.6, "r²SCAN": -6.7, "RPBE": -4.8}, "factor_at_1_GPa_of_pressure": {"PBEsol": 0.58, "r²SCAN": 0.6, "RPBE": 0.56}, "range_of_the_methods_in_decades": 1.9}}}, "agreement_of_the_methods": "Each of the defect's volumes and slopes has 3 methods. Of the 5 that aren't close to zero, they agree on every sign, and their range is a median 17% of the largest size.", "series_in_PBEsol": {"hydrostatic_pressure": {"volume_change_%": [-1.5, 0.0, 1.5], "pressure_GPa": [2.82, 0.0, -2.63], "lowest_form": {"mean_distance_from_Ag_to_its_6_nearest_Si_Å": [2.497, 2.508, 2.52], "mean_distance_from_an_empty_site_of_Ni_to_its_neighbours_Å": [2.17, 2.187, 2.204]}, "saddle": {"mean_distance_from_Ag_to_its_6_nearest_Si_Å": [2.489, 2.502, 2.515], "mean_distance_from_an_empty_site_of_Ni_to_its_neighbours_less_any_that_has_left_its_site_Å": [2.345, 2.359, 2.374]}, "barrier_eV": [2.703, 2.617, 2.533]}, "biaxial_strain_on_(0 0 1)": {"strain_%": [-2.0, -1.0, 0.0, 1.0, 2.0], "stress_GPa": [-6.68, -3.2, 0.0, 2.91, 5.59], "volume_change_per_unit_strain": 0.92, "lowest_form": {"mean_distance_from_Ag_to_its_6_nearest_Si_Å": [2.495, 2.501, 2.508, 2.517, 2.527], "mean_distance_from_an_empty_site_of_Ni_to_its_neighbours_Å": [2.15, 2.169, 2.187, 2.202, 2.217]}, "saddle": {"mean_distance_from_Ag_to_its_6_nearest_Si_Å": [null, 2.495, 2.502, 2.511, 2.52], "mean_distance_from_an_empty_site_of_Ni_to_its_neighbours_less_any_that_has_left_its_site_Å": [null, 2.34, 2.359, 2.374, 2.388]}, "barrier_eV": [null, 2.623, 2.617, 2.567, 2.486]}, "uniaxial_stress_along_[1 0 0]": {"strain_%": [-1.0, 0.0, 1.0], "stress_GPa": [-1.74, 0.0, 1.46], "volume_change_per_unit_strain": 0.32, "lowest_form": {"mean_distance_from_Ag_to_its_6_nearest_Si_Å": [2.507, 2.508, 2.51], "mean_distance_from_an_empty_site_of_Ni_to_its_neighbours_Å": [2.184, 2.187, 2.19]}, "saddle": {"mean_distance_from_Ag_to_its_6_nearest_Si_Å": [2.495, 2.502, 2.505], "mean_distance_from_an_empty_site_of_Ni_to_its_neighbours_less_any_that_has_left_its_site_Å": [2.359, 2.359, 2.364]}, "barrier_eV": [2.603, 2.617, 2.621]}}, "run_times": ["PBEsol relaxation and search for lower states of the perfect supercell, in the DFT code (96 atoms): 40 s on 32 vCPUs (AMD EPYC).", "PBEsol relaxation and search for lower states, in the DFT code (95 atoms): 230 s on 32 vCPUs (Intel Xeon).", "PBEsol relaxations and searches for lower states under strain of the perfect supercell, in the DFT code, 3 runs (96 atoms): 86 to 167 s each on 32 vCPUs (AMD EPYC).", "PBEsol relaxations and searches for lower states under strain, in the DFT code, 3 runs (95 atoms): 652 to 822 s each on 32 vCPUs (AMD EPYC, Intel Xeon).", "PBEsol saddle search, in the DFT code (95 atoms): 433 s on 32 vCPUs (Intel Xeon).", "PBEsol saddle search and search for lower states, in the DFT code (95 atoms): 357 s on 32 vCPUs (Intel Xeon).", "PBEsol saddle searches and searches for lower states under strain, in the DFT code, 3 runs (95 atoms): 902 to 1,943 s each on 32 vCPUs (AMD EPYC, Intel Xeon).", "r²SCAN relaxation and search for lower states of the perfect supercell, in the DFT code (96 atoms): 93 s on 32 vCPUs (AMD EPYC).", "r²SCAN relaxation and search for lower states, in the DFT code (95 atoms): 864 s on 32 vCPUs (Intel Xeon).", "r²SCAN saddle search and search for lower states, in the DFT code (95 atoms): 637 s on 32 vCPUs (AMD EPYC).", "RPBE relaxation and search for lower states of the perfect supercell, in the DFT code (96 atoms): 44 s on 32 vCPUs (AMD EPYC).", "RPBE relaxation and search for lower states, in the DFT code (95 atoms): 263 s on 32 vCPUs (Intel Xeon).", "RPBE saddle search and search for lower states, in the DFT code (95 atoms): 971 s on 32 vCPUs (Intel Xeon)."]}